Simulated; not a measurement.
{"formula": "Cs2SiSe3", "space_group": "C2/m", "property": "orbital make-up of the electronic states", "method": {"name": "r²SCAN+rVV10, with Löwdin's projections of the states", "program": "our DFT code", "known_error": "In our tests on 61 crystals, our DFT code and VASP agreed within 0.05 eV on a centre and 1 point on a share nine times in ten, but another choice of orbitals often changes a share by 10 to 60% of itself, and typically moves a centre by 0.1 eV, or by 0.3 for an early metal's d and 0.7 for a metal's p."}, "notes": ["Our DFT code projects the states on free atoms' orbitals, made orthogonal by Löwdin's method, and our own script averages over energy, so counts and shares are approximate.", "A shell's centre is the mean energy of the middle 80% of its filled states, over all its element's atoms, and its marks are the means around their 10% and 90% points. Its count includes its share of the bonds, so a formally empty shell has one too.", "Energies are from the valence-band top, and states are counted down to −17 eV. A shell may have gaps between its marks, so its centre is a mean and needn't be a level. Weight in a distant band can pull a mark far out, and the centre too.", "The shares of the highest filled and the lowest empty state are means over any states that are degenerate with them. Those within 0.3 eV can differ, since a flatter band nearby can outweigh that state.", "The empty d shell of Cs isn't projected on, so the other atoms' shares take in part of that weight.", "These states are calculated without spin–orbit coupling, which would split Cs 5p and Se 4p.", "The remaining notes are on the crystal's structure and ground state.", "The gap in r²SCAN+rVV10 is typically 20 to 30% too narrow, by our tests."], "caution": "Some of these results are doubtful; see the notes after them.", "values": {"filled_shells": {"Cs 5p": {"electrons_per_atom": 6.0, "centre_eV": -7.83, "lower_mark_eV": -8.1, "upper_mark_eV": -7.6}, "Si 3p": {"electrons_per_atom": 2.3, "centre_eV": null, "lower_mark_eV": null, "upper_mark_eV": -2.4}, "Se 4p": {"electrons_per_atom": 4.8, "centre_eV": -1.54, "lower_mark_eV": -4.8, "upper_mark_eV": -0.2}}, "shares_within_0.3_eV_of_the_valence_band_top_percent": {"Se 4p": 97, "the rest": 3}, "shares_within_0.3_eV_of_the_conduction_band_bottom_percent": {"Se 4p": 37, "Si 3p": 14, "the rest": 49}, "shares_of_the_highest_filled_state_percent": {"Se 4p": 98, "the rest": 2}, "shares_of_the_lowest_empty_state_percent": {"Se 4p": 30, "Si 3p": 15, "the rest": 55}}, "structure": {"cell": {"a": 13.979, "b": 7.361, "c": 10.169, "beta": 123.95}, "sites": [["Cs", "4i", 0.0825, 0, 0.36], ["Cs", "4i", 0.2978, 0, 0.1821], ["Si", "4i", 0.387, 0, 0.822], ["Se", "4g", 0, 0.2654, 0], ["Se", "4i", 0.2118, 0, 0.776], ["Se", "4i", 0.3937, 0, 0.6092]], "relaxed_in": "r²SCAN+rVV10", "starting_structure": "a calculated one, made by putting other elements into a structure from the Materials Project or the Crystallography Open Database and relaxing it with the learned potential PET-OMat"}, "ground_state": {"method": "r²SCAN+rVV10", "program": "our DFT code", "energy_above_hull_meV_per_atom": 0, "magnetic_order": "none"}, "notes_on_the_results": {"notes": ["Part of Si 3p lies far down, among the s bands, which pull its lower mark down to −12.4 eV, and can pull its centre too, which comes out at −5.51 eV, so neither is given as a value.", "The highest energy at which Cs 5p holds most of the states is −7.63 eV, and the next band begins 0.80 eV above that.", "The rest of the states lies in shells that aren't named, such as most elements' outer s, or in no orbital, as between the atoms. At the conduction-band bottom it is so large that the named shells are a poor description. Most metals' empty p shells aren't projected on, so their neighbours' counts and shares take in part of that weight."]}, "run_times": {"this_property": ["Our DFT code, r²SCAN+rVV10 single point with density of states (12 atoms, 4×4×4 k-mesh, 9×9×9 k-mesh for the density of states): 1.7 min on 16 vCPUs (Intel Xeon)."]}}